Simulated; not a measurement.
{"formula": "W5B21", "space_group": "P6_3/m", "property": "the elastic constants, and the bulk, shear and Young's moduli", "method": {"name": "small strains, starting from the crystal as relaxed in BEEF-vdW", "program": "VASP 6.6.1", "run_in": "BEEF-vdW", "as_run": ["VASP strained the relaxed crystal, in BEEF-vdW."], "by_quantity": ["elastic constant C₁₁, elastic constant C₁₂, elastic constant C₁₃, elastic constant C₃₃, elastic constant C₄₄, elastic constant C₆₆: BEEF-vdW; in the model cell's axes, which needn't be the real crystal's"], "in_general": "The cell is strained slightly along each independent direction, its atoms are relaxed, and the elastic constants are read from the stresses, in the ground state's own method and magnetic order. The moduli are Hill's means for a dense polycrystal at 0 K. They say how a perfect crystal gives at first, and nothing of when it yields or breaks. Our DFT code, VASP or ABINIT gives the forces and stresses, and our own scripts fit the constants to them. Outside our DFT code they also relax the atoms, and they correct VASP's stress for its cutoff.", "caveats": ["The compound usually called WB₄ is really about WB₄.₂, with triangles of B in place of a third of the W on one site, at random. This is an ordered model of it. Stoichiometric WB₄, made under high pressure, is calculated apart."]}, "notes": ["VASP strained the relaxed crystal, in BEEF-vdW."], "values": {"bulk_modulus_in_GPa": 282, "shear_modulus_in_GPa": 243, "Young's_modulus_in_GPa": 566}, "structure": {"cell": {"a": 8.995, "c": 6.373}, "sites": [["W", "2a", 0, 0, 0.25], ["W", "2c", "1/3", "2/3", 0.25], ["W", "6h", -0.0012, 0.3354, 0.25], ["B", "6h", 0.5478, 0.3365, 0.25], ["B", "12i", 0.1109, 0.2227, 0.0017], ["B", "12i", 0.1109, 0.554, -0.0053], ["B", "12i", 0.2198, 0.4438, -0.0041]], "relaxed_in": "BEEF-vdW", "starting_structure": "a guess, made by ordering the partly filled sites of the structure that Lech et al. measured in 2015"}, "notes_on_the_results": {"notes": ["Elastic constants in GPa (atoms relaxed under strains of about 2%, x along a and y in the plane of a and b): C₁₁ = 611, C₁₂ = 108, C₁₃ = 145, C₃₃ = 527, C₄₄ = 258.", "A polycrystal, by Hill's mean: bulk modulus 282 GPa, shear modulus 243 GPa, Young's modulus 566 GPa, Poisson's ratio 0.17."]}, "run_times": {"this_calculation": ["The learned potential PET-OMat, finite-difference Hessian to precondition DFT's relaxation, 4 runs (52 atoms): 17 to 37 s each on 4 vCPUs (AMD EPYC), summing to 1.8 min.", "VASP, BEEF-vdW relaxation in a fixed cell for the elastic constants, 4 runs (52 atoms, 441 k-points): from 32 min (4 steps) to 2.4 h (7 steps) on 32 vCPUs, summing to 5.8 h.", "Together these used 185 vCPU-hours."]}}